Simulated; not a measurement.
{"formula": "TlTi2(PO4)3", "space_group": "R-3c", "property": "orbital make-up of the electronic states", "method": {"name": "r²SCAN, with Löwdin's projections of the states", "program": "our DFT code", "known_error": "In our tests on 61 crystals, our DFT code and VASP agreed within 0.05 eV on a centre and 1 point on a share nine times in ten, but another choice of orbitals often changes a share by 10 to 60% of itself, and typically moves a centre by 0.1 eV, or by 0.3 for an early metal's d and 0.7 for a metal's p."}, "notes": ["Our DFT code projects the states on free atoms' orbitals, made orthogonal by Löwdin's method, and our own script averages over energy, so counts and shares are approximate.", "A shell's centre is the mean energy of the middle 80% of its filled states, over all its element's atoms, and its marks are the means around their 10% and 90% points. Its count includes its share of the bonds, so a formally empty shell has one too.", "What a shell has below the lowest energy that is counted, as in the 2s bands of N, O and F, is left out, so its count can be short.", "Energies are from the valence-band top, and states are counted down to −12 eV, or −17 for Tl 6s. A shell may have gaps between its marks, so its centre is a mean and needn't be a level. Weight in a distant band can pull a mark far out, and the centre too.", "The shares of the highest filled and the lowest empty state are means over any states that are degenerate with them. Those within 0.3 eV can differ, since a flatter band nearby can outweigh that state.", "The rest of the states lies in shells that aren't named, such as most elements' outer s, or in no orbital, as between the atoms. Most metals' empty p shells aren't projected on, so their neighbours' counts and shares take in part of that weight.", "These states are calculated without spin–orbit coupling, which would split Tl 6p.", "The remaining notes are on the crystal's structure and ground state.", "In a wide-gap oxide of Ti, V, Nb, Ta, Mo or W, the gap in r²SCAN is typically 0 to 15% below the measured edge of absorption, by our tests."], "values": {"filled_shells": {"Tl 6s": {"electrons_per_atom": 2.0, "centre_eV": -1.8, "lower_mark_eV": -4.5, "upper_mark_eV": -0.2}, "Tl 6p": {"electrons_per_atom": 0.4, "centre_eV": -3.14, "lower_mark_eV": -6.2, "upper_mark_eV": -1.2}, "Ti 3d": {"electrons_per_atom": 1.9, "centre_eV": -4.07, "lower_mark_eV": -7.3, "upper_mark_eV": -1.3}, "P 3p": {"electrons_per_atom": 1.0, "centre_eV": -5.35, "lower_mark_eV": -6.4, "upper_mark_eV": -2.5}, "O 2p": {"electrons_per_atom": 5.0, "centre_eV": -3.01, "lower_mark_eV": -6.6, "upper_mark_eV": -0.6}}, "shares_within_0.3_eV_of_the_valence_band_top_percent": {"O 2p": 69, "Tl 6s": 26, "Ti 3d": 2, "the rest": 2}, "shares_within_0.3_eV_of_the_conduction_band_bottom_percent": {"Ti 3d": 82, "O 2p": 12, "P 3p": 2, "Tl 6p": 1, "the rest": 3}, "shares_of_the_highest_filled_state_percent": {"O 2p": 84, "Tl 6s": 14, "Ti 3d": 1, "the rest": 1}, "shares_of_the_lowest_empty_state_percent": {"Ti 3d": 83, "O 2p": 8, "P 3p": 3, "Tl 6p": 2, "the rest": 3}}, "structure": {"cell": {"a": 8.349, "c": 23.611}, "sites": [["Tl", "6b", 0, 0, 0], ["Ti", "12c", 0, 0, 0.1512], ["P", "18e", 0.2801, 0, 0.25], ["O", "36f", 0.0311, 0.2004, 0.8984], ["O", "36f", 0.0635, 0.2113, 0.1993]], "relaxed_in": "r²SCAN", "starting_structure": "a calculated one from the Materials Cloud three-dimensional crystals database, as copied in the data set Massive Atomic Diversity"}, "ground_state": {"method": "r²SCAN", "program": "our DFT code", "energy_above_hull_meV_per_atom": 0, "magnetic_order": "none"}, "run_times": {"this_property": ["Our DFT code, r²SCAN single point with density of states (36 atoms, 4×4×4 k-mesh, 8×8×8 k-mesh for the density of states): 44 s on 16 vCPUs (AMD EPYC)."]}}